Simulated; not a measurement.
{"formula": "MgHf3N4", "space_group": "Pm-3m", "property": "phonon spectrum", "method": {"name": "harmonic phonons by finite displacements in r²SCAN", "program": "The DFT code for the forces and phonopy 4.13 for the interpolation, with our own scripts for the force constants and sums", "known_error": "In our tests on crystals that r²SCAN makes metals without moments, the entropy at 298 K was typically 2% from the measured one and at worst 13% too low (13 crystals), the highest optical frequency at Γ, without any longitudinal shift, typically 4% and at worst 14% (14), and the zone's boundary wasn't tested."}, "notes": ["The force constants are from frozen waves at 6 distinct wavevectors, on a superlattice that is at least 15 Å across.", "The electrons are smeared by 0.15 eV, which weakens any anomaly that comes from the Fermi surface.", "The sums over the modes are given whether or not the crystal survives to each temperature, and leave out anharmonicity, thermal expansion and the electrons' part.", "The k-points can move a metal's low modes far: in our tests a denser mesh raised one by half in one metal, and made a large imaginary one real in another.", "An instability that the Fermi surface causes between the calculated wavevectors could be missed, as could a weak one to a uniform strain.", "The Debye temperature is that of a Debye spectrum with the same mean frequency, and can lie far from the usual one, which rests on the sound waves.", "The dispersion's lines are in the reciprocal axes of the conventional cell, and run from Γ up to the wave that doubles the primitive cell. A point with * is interpolated, which is least sure for the lowest branches, and can make a real mode imaginary.", "The values leave out spin–orbit coupling."], "values": {"has_imaginary_modes": false, "highest_frequency_cm-1": 613, "optical_frequencies_at_gamma_cm-1": [140, 140, 140, 173, 173, 173, 299, 299, 299, 415, 415, 415, 522, 522, 522, 524, 524, 524, 542, 542, 542], "frequencies_at_zone_boundary_cm-1": {"M": [102, 126, 131, 131, 138, 138, 161, 164, 192, 308, 330, 330, 382, 457, 481, 481, 490, 516, 526, 551, 551, 574, 574, 608], "R": [107, 107, 107, 131, 131, 159, 159, 159, 187, 349, 349, 349, 387, 387, 517, 517, 517, 551, 551, 551, 557, 613, 613, 613], "X": [109, 109, 127, 127, 135, 144, 156, 173, 173, 303, 303, 314, 420, 420, 474, 503, 503, 504, 504, 525, 525, 547, 566, 583]}, "dispersion_cm-1": {"(ζ, 0, 0)": {"ζ = 0": [0, 0, 0, 140, 140, 140, 173, 173, 173, 299, 299, 299, 415, 415, 415, 522, 522, 522, 524, 524, 524, 542, 542, 542], "ζ = 1/8*": [41, 41, 58, 140, 140, 144, 172, 172, 174, 300, 300, 302, 417, 417, 429, 519, 519, 522, 522, 538, 538, 541, 541, 551], "ζ = 1/4*": [74, 74, 104, 140, 140, 151, 169, 172, 172, 302, 302, 307, 420, 420, 453, 511, 511, 518, 518, 536, 536, 558, 564, 566], "ζ = 3/8*": [97, 97, 129, 134, 134, 153, 155, 173, 173, 303, 303, 312, 421, 421, 469, 504, 504, 509, 509, 529, 529, 554, 568, 581], "ζ = 1/2": [109, 109, 127, 127, 135, 144, 156, 173, 173, 303, 303, 314, 420, 420, 474, 503, 503, 504, 504, 525, 525, 547, 566, 583]}, "(ζ, ζ, 0)": {"ζ = 0": [0, 0, 0, 140, 140, 140, 173, 173, 173, 299, 299, 299, 415, 415, 415, 522, 522, 522, 524, 524, 524, 542, 542, 542], "ζ = 1/8*": [54, 57, 82, 140, 141, 148, 167, 172, 180, 301, 302, 304, 415, 419, 444, 517, 520, 531, 533, 536, 539, 539, 550, 551], "ζ = 1/4": [89, 95, 135, 135, 141, 151, 163, 170, 185, 304, 310, 315, 406, 428, 487, 502, 505, 525, 537, 545, 554, 555, 559, 581], "ζ = 3/8*": [102, 122, 127, 137, 138, 140, 166, 171, 185, 307, 323, 326, 390, 443, 487, 488, 505, 510, 531, 549, 553, 566, 569, 602], "ζ = 1/2": [102, 126, 131, 131, 138, 138, 161, 164, 192, 308, 330, 330, 382, 457, 481, 481, 490, 516, 526, 551, 551, 574, 574, 608]}, "(ζ, ζ, ζ)": {"ζ = 0": [0, 0, 0, 140, 140, 140, 173, 173, 173, 299, 299, 299, 415, 415, 415, 522, 522, 522, 524, 524, 524, 542, 542, 542], "ζ = 1/8*": [66, 66, 99, 136, 148, 148, 167, 167, 186, 301, 305, 305, 417, 417, 457, 527, 527, 528, 534, 538, 538, 549, 549, 549], "ζ = 1/4*": [103, 103, 125, 147, 147, 156, 159, 159, 194, 311, 321, 321, 411, 411, 513, 519, 519, 528, 531, 546, 546, 567, 573, 573], "ζ = 3/8*": [109, 109, 113, 135, 135, 159, 159, 161, 187, 335, 340, 340, 397, 397, 513, 513, 519, 538, 545, 546, 546, 593, 600, 600], "ζ = 1/2": [107, 107, 107, 131, 131, 159, 159, 159, 187, 349, 349, 349, 387, 387, 517, 517, 517, 551, 551, 551, 557, 613, 613, 613]}}, "density_of_states": {"bin_width_cm-1": 40, "percent_of_modes": [0, 1, 8, 18, 10, 0, 0, 7, 5, 2, 6, 1, 12, 19, 8, 1]}, "mean_frequency_cm-1": 350, "mean_frequency_by_element_cm-1": {"Mg": 314, "Hf": 148, "N": 511}, "debye_temperature_of_the_mean_frequency_K": 672, "widest_gap_cm-1": 105, "branch_groups": [{"branches": 9, "range_cm-1": [0, 194], "kinetic_energy_percent": {"Hf": 97}}, {"branches": 3, "range_cm-1": [299, 349], "kinetic_energy_percent": {"Mg": 91}}, {"branches": 12, "range_cm-1": [382, 613], "kinetic_energy_percent": {"N": 98}}], "zero_point_energy_meV_per_atom": 65.2, "vibrational_free_energy_meV_per_atom": {"50 K": 65, "100 K": 64, "200 K": 55, "298 K": 38, "600 K": -48, "1000 K": -219}, "vibrational_entropy_J_per_K_mol_atoms": {"50 K": 1.1, "100 K": 4.8, "200 K": 12.6, "298 K": 19.5, "600 K": 34.5, "1000 K": 46.7}, "isochoric_heat_capacity_J_per_K_mol_atoms": {"50 K": 3.0, "100 K": 7.9, "200 K": 15.1, "298 K": 19.2, "600 K": 23.2, "1000 K": 24.3}, "isochoric_specific_heat_at_298_K_J_per_g_K": 0.249, "mean_on_site_force_constant_N_per_m": {"Mg": 145, "Hf": 260, "N": 220}, "rms_displacement_along_one_axis_at_298_K_Å": {"Mg": 0.065, "Hf": 0.049, "N": 0.058}, "rms_displacement_along_one_axis_at_0_K_Å": {"Mg": 0.048, "Hf": 0.026, "N": 0.05}}, "structure": {"cell": {"a": 4.486}, "sites": [["Mg", "1a", 0, 0, 0], ["Hf", "3c", 0, 0.5, 0.5], ["N", "1b", 0.5, 0.5, 0.5], ["N", "3d", 0.5, 0, 0]], "relaxed_in": "r²SCAN", "starting_structure": "a calculated one from the Alexandria database"}, "ground_state": {"method": "r²SCAN", "program": "dft", "energy_above_hull_meV_per_atom": 0, "magnetic_order": "none"}, "notes_on_the_results": {"notes": ["The zone's boundary is listed only where a wave doubles the cell. The softest mode there has 99% of its kinetic energy on Hf. Hf moves furthest."]}, "run_times": {"this_property": ["r²SCAN single point, 14 runs: from 17 s (8 atoms, 1,024 k-points) to 14 min (32 atoms, 256 k-points) on 4 vCPUs, summing to 80 min.", "r²SCAN single point, 4 runs: from 24 s (8 atoms, 1,024 k-points) to 3.3 min (32 atoms, 256 k-points) on 16 vCPUs, summing to 8.5 min.", "r²SCAN single point (16 atoms, 512 k-points): 4 s on one H100 GPU.", "phonopy, phonon spectrum and thermal properties from given force constants (8 atoms): 2 s on 4 vCPUs (Intel Xeon).", "phonopy, phonon density of states from given force constants (8 atoms): 2 s on 4 vCPUs (Intel Xeon).", "phonopy, phonon dispersion from given force constants (8 atoms): 1 s on 4 vCPUs (Intel Xeon).", "Together these used 7.6 vCPU-hours and 4 s of an H100."]}}